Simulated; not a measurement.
{"formula": "NaGaBr4", "space_group": "Pnma", "property": "refractive index and optical absorption", "method": {"name": "r²SCAN+rVV10 by independent particles, moved to HSE06's gap, without excitons, local fields, phonons or spin–orbit coupling", "program": "dft", "known_error": "In our tests on 54 crystals with direct gaps over 1.2 eV, it missed the refractive index measured below the gap by 3% on average, while Abbe numbers were about a quarter too high, and absorption near the edge was often only half the measured."}, "notes": ["The onsets rest on HSE06's gap, which is too narrow in such halides, and leave out excitons, which lower a real edge and so take back part of that error. In our tests on five, that gap lay from 1.5 eV under the measured edge of absorption to 0.3 above it.", "The remaining notes are on the crystal's structure and ground state.", "The gap of a halide in r²SCAN+rVV10 is typically 25 to 35% too narrow, by our tests."], "caution": "Some of these results are doubtful; see the notes after them.", "structure": {"cell": {"a": 13.708, "b": 7.376, "c": 7.336}, "sites": [["Na", "4c", 0.153, 0.25, 0.0503], ["Ga", "4c", 0.3992, 0.25, 0.2972], ["Br", "4c", 0.037, 0.25, 0.3854], ["Br", "4c", 0.4476, 0.25, 0.6034], ["Br", "8d", 0.2008, 0.4987, 0.7346]], "relaxed_in": "r²SCAN+rVV10", "starting_structure": "a calculated one from the Materials Project"}, "values": {"refractive_index_at_long_wavelengths": 1.78, "electronic_permittivity": 3.18, "refractive_index_at_589_nm": 1.82, "refractive_index_at_589_nm_by_polarisation": {"along a": 1.83, "along b": 1.81, "along c": 1.82}, "birefringence_at_long_wavelengths": 0.015, "birefringence_at_589_nm": 0.015, "abbe_number": 31, "onset_of_direct_absorption_at_1_per_μm_eV": 4.82, "onset_above_band_gap_eV": 0.05, "onset_of_direct_absorption_at_10_per_μm_eV": 5.28, "direct_absorption_at_589_nm_per_μm": 0, "efficiency_of_an_ideal_solar_cell_0.5_μm_thick_by_direct_absorption_percent": 0.0}, "ground_state": {"method": "r²SCAN+rVV10", "program": "dft", "energy_above_hull_meV_per_atom": 0, "magnetic_order": "none"}, "notes_on_the_results": {"notes": ["Every transition is moved up by 0.74 eV, which makes the least direct gap 4.78 eV, as in HSE06. That is also its band gap.", "The transition across r²SCAN+rVV10's least direct gap, at Γ, is allowed: its Kane energy 2|p|²/m is 1.81 eV, as a mean over polarisations (0.00 along a, 5.4 along b and 0.00 along c). That is summed over the 3 transitions within about 0.03 eV of the lowest.", "Some polarisation reaches 1 per μm at 4.78 eV, and at 5.05 eV all of them do, a spread of 0.27 eV. By axis, it is first reached at 5.05 eV along a, 4.78 eV along b and 4.98 eV along c.", "Up to 12 eV, the mean ε₂, smoothed, has peaks of 2.3 at 6.1 eV, 6.6 at 8.1 eV and 4.8 at 10.4 eV.", "Spin–orbit coupling, which is left out, narrows the band gap by 0.10 eV, and may move the onsets by as much."]}, "run_times": {"this_property": ["HSE06 single point with band energies (24 atoms, 8 k-points, bands at 4 k-points): 22 s on 32 vCPUs (AMD EPYC).", "r²SCAN+rVV10 single point with independent-particle optics, 2 runs (24 atoms, 24 k-points): 66 s (1 k-point for the optics, 62 empty bands) and 19 min (129 empty bands) on 4 vCPUs (AMD EPYC).", "Together these used 92 vCPU-minutes."]}}